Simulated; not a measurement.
{"formula": "Zr3Fe8In", "space_group": "R3m", "property": "plasma frequency and Fermi velocity", "method": {"name": "r²SCAN", "program": "The DFT code and BoltzTraP2 26.3.1", "known_error": "In our tests on 28 metals, its plasma frequencies missed the measured ones by 13% in the median and were mostly too high, most of all in the magnets Fe and FeSn, at 1.7 and 2.6 times the measured."}, "notes": ["BoltzTraP2 interpolated the bands from 132 irreducible k-points. The sums over the Fermi surface are at 300 K, without spin–orbit coupling. The plasma frequency is Drude's, unscreened. All electrons are taken to have one mean free path λ, which isn't calculated. Correlations that make electrons heavier are left out.", "These are the figures of the magnetic order that is given, and can change much with that order.", "The remaining notes are on the crystal's structure and ground state.", "r²SCAN puts the magnetic metals Cr, Fe and Co too low in energy beside many of their compounds, so one that has been made can seem unstable, most of all where that element is among its competing phases.", "r²SCAN can give a metal moments that are too large, or that the real one lacks, and can choose the wrong order."], "values": {"plasma_frequency_eV": 2.58, "rms_fermi_velocity_1e5_m_per_s": 2.41, "resistivity_times_mean_free_path_1e-16_ohm_m2": 20.9, "lowest_plasma_frequency_eV": 2.54, "highest_plasma_frequency_eV": 2.6, "resistivity_times_mean_free_path_along_best_axis_1e-16_ohm_m2": 20.3, "resistivity_times_mean_free_path_along_worst_axis_1e-16_ohm_m2": 22.0, "spin_polarisation_of_current_percent": 49}, "structure": {"cell": {"a": 5.002, "c": 24.546}, "sites": [["Zr", "3a", 0, 0, 0], ["Zr", "3a", 0, 0, 0.1265], ["Zr", "3a", 0, 0, 0.5037], ["Fe", "3a", 0, 0, 0.314], ["Fe", "3a", 0, 0, 0.8136], ["Fe", "9b", 0.1659, 0.8341, 0.3976], ["Fe", "9b", 0.1675, 0.8325, 0.8966], ["In", "3a", 0, 0, 0.6274]], "relaxed_in": "r²SCAN", "starting_structure": "a calculated one from the Alexandria database"}, "ground_state": {"method": "r²SCAN", "program": "dft", "energy_above_hull_meV_per_atom": 17, "magnetic_order": "ferrimagnetic"}, "notes_on_the_results": {"notes": ["The plasma frequency is 2.60 eV in the ab plane and 2.54 along c, with a root mean square of 2.58.", "The resistivity times λ is 20.3 × 10⁻¹⁶ Ω m² in the ab plane and 22.0 along c, with a harmonic mean of 20.9.", "The mean plasma frequency is 2.23 eV for the majority spin and 1.31 eV for the minority spin, which add in squares. In these sums the two spins have 0.30 and 0.35 states per eV and atom, with root-mean-square velocities of 3.07 and 1.65 × 10⁵ m/s. With one relaxation time, the current's spin polarisation is 49%, in favour of the majority spin."]}, "run_times": {"this_property": ["r²SCAN single point with band energies, 3 runs (12 atoms, 512 k-points, spin-polarised): from 29 s (bands at 58 k-points) to 77 s (bands at 320 k-points) on 16 vCPUs (AMD EPYC), summing to 2.4 min.", "BoltzTraP2, band interpolation and Boltzmann transport, 2 runs (12 atoms): 6 s (14 bands, 58 irreducible k-points) and 7 s (15 bands, 132 irreducible k-points) on 4 vCPUs (AMD EPYC).", "Together these used 40 vCPU-minutes."]}}